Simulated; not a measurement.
{"formula": "MgHfCoRh", "space_group": "P4mm", "property": "altermagnetism and spin splitting", "method": {"name": "r²SCAN", "program": "dft", "known_error": "Its classing of a given order agreed with a second analysis for all 137 antiferromagnets in our tests, so it is as sure as the calculated order and structure."}, "notes": ["The values leave out spin–orbit coupling.", "The remaining notes are on the crystal's structure and ground state.", "r²SCAN puts the magnetic metals Cr, Fe and Co too low in energy beside many of their compounds, so one that has been made can seem unstable, most of all where that element is among its competing phases.", "r²SCAN can give a metal moments that are too large, or that the real one lacks, and can choose the wrong order."], "structure": {"cell": {"a": 3.169, "c": 6.164}, "sites": [["Mg", "1a", 0, 0, 0], ["Hf", "1a", 0, 0, 0.4877], ["Co", "1b", 0.5, 0.5, 0.2514], ["Rh", "1b", 0.5, 0.5, 0.742]], "relaxed_in": "r²SCAN", "starting_structure": "a calculated one from the Alexandria database"}, "values": {"is_altermagnet": false, "largest_spin_moment_within_a_sphere_μB": 1.08}, "ground_state": {"method": "r²SCAN", "program": "dft", "energy_above_hull_meV_per_atom": 63, "magnetic_order": "antiferromagnetic"}, "notes_on_the_results": {"notes": ["In the calculated order, spins are parallel out to 4.48 Å, and opposed in all of the Co–Co pairs at 6.16 Å and in none at 6.34 Å. The real crystal's pattern can be another.", "It isn't an altermagnet, since a translation takes one spin's atoms to the other's, which makes the two spins' bands the same at every k-point. None of the orders that were searched is one."]}}